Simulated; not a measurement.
{"material": "amorphous SiO₂/largely crystalline HfO₂ with an oxide layer of Ra, at 3.6×10¹⁴ cations/cm²", "family": "thinner and thicker dipole layers between amorphous silica and largely crystalline hafnia", "design": {"dopant": "Ra", "codopant": null, "share": 50, "cations": 4}, "added_cations_1e14_per_cm2": {"Ra": 3.63}, "method": "Learned potentials made this structure. NEP89 quenched the two films, and PET-MAD relaxed them, and then, with every mass set to 25 u, melted the middle of the stack at 5000 K, held it at 3200 K for 4.5 ps, cooled it to 1400 K in 9 ps and then to 100 K, and relaxed it. r²SCAN at 500 eV (PAW, Γ point, dipole correction) then relaxed it for up to 12 steps, towards 0.12 eV/Å. Atoms tagged 0 stayed where the potentials put them, and those tagged 2 moved as one body. The undoped stacks' and crystalline oxides' values were calculated beforehand in the DFT code, with the same PAW files. A threshold shift is the vacuum step of a blank, which is the same stack with a layer of HfO₂, less this stack's. The blank's layer has as many cations as this one. What HSE06 adds to the blank is taken from a blank with eight. No cell was tested for whether bonds still join the silica to the hafnia.", "check_against_measurements": "At this dose the method failed its check. With La, Al and Y, mean shifts from the blank were 0.165 V off, where predicting no shift gives 0.166, though the three came out in the measured order. From the stack with no layer, which wasn't the check's zero, they were 0.05 V off. The measured values were interpolated or scaled from other doses, and the other elements and quantities are unchecked at this one. No measured shift was compared for Ra.", "limits": "There is no silicon channel, gate metal or fixed charge, and the layer was put at the interface by hand. The potentials have no explicit long-range electrostatics. PET-MAD's energies favour large dipoles more than r²SCAN's do, so it probably exaggerates differences between layers. The slab's free faces can set its gap. The melt's height is fixed by an assumed volume for each oxide, which the added thickness mostly repeats.", "note": "This is one small glass. Its step scatters from glass to glass by 0.6 to 1.2 V, depending on the layer, so only the mean of many is a prediction. A state's shares are as the DFT code divides it among the atoms, and another division would give other shares.", "zero_of_the_shifts": "The blank only adds HfO₂ to HfO₂, which should shift nothing, yet its vacuum step lies 0.21 ± 0.05 V from that of the stack with no layer, for an unknown cause. So the zero of these shifts is unsure by about that much, and those from the blank were mostly more negative than the measured ones.", "threshold_shift_of_all_cells_V": {"mean": -0.875, "standard_error": 0.082, "cells": 128, "mean_from_the_stack_with_no_layer": -0.662}, "r2SCAN": {"vacuum_step_hafnia_less_silica_eV": -1.454, "slab_gap_eV": 4.14, "highest_filled_state_shares": {"O": 0.89, "Si": 0.03, "Hf": 0.01, "Ra": 0.07}, "lowest_empty_state_shares": {"O": 0.39, "Si": 0.0, "Hf": 0.61, "Ra": 0.0}, "threshold_shift_V": -0.088, "largest_force_left_eV_per_angstrom": 0.099, "dopants": {"Ra": {"effective_coordination_number": 5.72, "oxygen_bond_angstrom": 2.757, "share_of_its_oxygens_on_Si": 0.5, "share_of_its_oxygens_on_Hf": 0.68}}, "Si_O_Si_bridges": 45, "oxygens_on_one_Si": 7, "O_O_bonds": 0}, "structure_from_the_learned_potentials": {"cell_angstrom": [10.5, 10.5, 28.0], "elements": "O Si Si Si O O O Si O O O O O O O Si O O Si Si O O Si O O Si O O Si O Si O Si O Si O O O Si O O O O O Si Si O O O Si O O O O Si O O Si O O O O O Si O Si O Si Si Si O O O O O Hf O Hf O O Hf Hf Hf Hf Hf O O O Hf O O O O Hf O Hf O O O O O O O O O O O O O Hf O Hf Hf O Hf Hf O O O O Hf Hf O O O Hf O O Hf O Hf Hf Hf O O O Hf O O O O Hf O O O O O Ra Ra Ra Ra O", "tags": "11101010011010101100010010001110100001111110111101101010100001010011101011112111111121212122222122121222122212212221111121112221112222112212212111111111", "positions_angstrom": [[0.827, 8.962, 13.309], [6.186, 9.645, 10.199], [0.715, 9.584, 11.824], [6.634, 8.382, 7.357], [6.092, 2.453, 12.936], [3.826, 2.789, 8.672], [7.111, 0.344, 10.77], [9.465, 2.589, 8.125], [0.504, 2.255, 7.661], [7.482, 6.884, 13.062], [0.331, 8.582, 10.55], [0.215, 10.23, 7.619], [6.301, 8.503, 11.337], [9.564, 5.928, 5.938], [4.382, 0.308, 12.824], [0.152, 10.073, 5.983], [0.255, 0.68, 11.858], [7.52, 3.859, 11.178], [8.408, 1.641, 5.688], [4.251, 2.934, 7.133], [5.741, 6.997, 7.359], [3.377, 1.9, 11.124], [5.97, 5.375, 7.28], [7.142, 5.053, 6.216], [6.213, 6.081, 10.955], [5.689, 0.572, 5.95], [8.088, 7.968, 6.814], [10.138, 7.206, 8.248], [0.17, 1.875, 10.767], [1.776, 5.282, 12.746], [6.34, 4.624, 10.323], [8.391, 1.663, 7.323], [3.644, 3.204, 10.202], [6.766, 9.087, 8.799], [2.854, 0.858, 5.996], [1.548, 0.157, 5.324], [4.211, 0.313, 5.28], [1.323, 1.206, 9.787], [10.102, 7.246, 9.922], [8.166, 3.7, 13.853], [2.521, 4.354, 10.374], [8.938, 9.462, 12.264], [0.463, 3.321, 11.463], [4.683, 4.481, 6.833], [7.28, 7.194, 11.519], [3.652, 0.318, 11.326], [10.132, 5.832, 14.247], [9.439, 2.183, 9.714], [3.076, 2.492, 6.071], [7.624, 2.959, 12.526], [0.387, 5.91, 10.515], [6.43, 4.784, 8.716], [8.563, 7.166, 10.481], [9.149, 4.119, 7.729], [1.16, 5.279, 14.282], [2.651, 0.53, 7.606], [4.656, 10.208, 10.199], [9.586, 7.378, 6.715], [9.504, 0.503, 5.29], [8.792, 3.213, 5.29], [6.974, 1.133, 5.1], [5.07, 1.324, 15.122], [6.045, 9.573, 6.444], [5.601, 1.052, 13.633], [5.433, 1.809, 6.987], [8.686, 4.574, 6.235], [8.555, 1.674, 12.329], [7.937, 0.164, 12.17], [1.234, 4.754, 11.271], [1.196, 0.878, 8.24], [6.889, 0.058, 13.485], [10.424, 8.464, 5.817], [6.834, 2.842, 17.119], [3.463, 5.68, 17.788], [9.608, 10.469, 16.847], [8.428, 6.569, 17.621], [10.186, 1.333, 21.085], [3.033, 3.908, 18.734], [4.94, 8.293, 19.103], [3.375, 2.939, 17.001], [5.007, 1.741, 17.116], [10.24, 3.939, 18.711], [1.494, 6.595, 17.464], [6.848, 9.246, 18.797], [6.686, 5.112, 22.474], [1.362, 5.181, 18.924], [4.937, 9.064, 22.838], [3.902, 0.281, 17.796], [4.937, 7.696, 21.368], [4.974, 7.125, 15.419], [3.181, 3.862, 20.888], [6.685, 6.58, 21.079], [10.189, 3.862, 20.891], [10.185, 5.111, 22.477], [3.184, 1.333, 21.083], [8.354, 1.312, 17.633], [4.933, 3.815, 22.838], [1.438, 9.061, 22.84], [8.434, 7.923, 19.259], [10.185, 6.581, 21.083], [6.911, 8.006, 17.227], [1.438, 3.814, 22.85], [1.435, 1.004, 22.9], [8.435, 1.007, 22.899], [1.292, 10.426, 18.517], [8.432, 6.259, 22.897], [6.693, 3.86, 20.891], [4.937, 1.005, 22.892], [1.984, 6.206, 15.336], [4.936, 2.446, 21.367], [6.693, 9.109, 20.885], [10.167, 9.307, 18.655], [1.435, 7.696, 21.365], [1.434, 6.257, 22.898], [8.436, 7.698, 21.366], [9.363, 4.319, 15.386], [8.486, 2.628, 19.236], [0.86, 3.761, 14.835], [8.519, 10.464, 19.152], [4.964, 2.915, 19.13], [10.186, 10.358, 22.471], [2.954, 9.362, 18.767], [1.398, 7.897, 19.197], [6.175, 5.632, 18.027], [3.187, 6.582, 21.083], [6.688, 10.361, 22.47], [10.188, 9.11, 20.884], [7.928, 5.63, 15.908], [6.809, 3.97, 18.814], [10.146, 7.784, 17.257], [1.435, 2.448, 21.374], [8.438, 2.45, 21.372], [3.185, 10.357, 22.47], [8.441, 3.816, 22.849], [10.25, 5.314, 17.074], [8.538, 5.13, 19.001], [3.184, 5.11, 22.475], [6.689, 1.332, 21.08], [6.548, 0.336, 17.577], [4.937, 6.258, 22.9], [8.439, 9.064, 22.841], [4.897, 7.06, 17.336], [3.185, 9.109, 20.883], [2.965, 8.161, 17.124], [1.395, 2.703, 19.159], [9.695, 2.814, 16.911], [2.4, 9.825, 11.51], [5.855, 5.138, 14.269], [3.259, 8.389, 14.053], [1.37, 1.33, 16.036], [9.063, 8.351, 14.577], [5.009, 3.84, 10.752]]}, "structure_after_r2SCAN": {"cell_angstrom": [10.5, 10.5, 28.0], "elements": "O Si Si Si O O O Si O O O O O O O Si O O Si Si O O Si O O Si O O Si O Si O Si O Si O O O Si O O O O O Si Si O O O Si O O O O Si O O Si O O O O O Si O Si O Si Si Si O O O O O Hf O Hf O O Hf Hf Hf Hf Hf O O O Hf O O O O Hf O Hf O O O O O O O O O O O O O Hf O Hf Hf O Hf Hf O O O O Hf Hf O O O Hf O O Hf O Hf Hf Hf O O O Hf O O O O Hf O O O O O Ra Ra Ra Ra O", "tags": "11101010011010101100010010001110100001111110111101101010100001010011101011112111111121212122222122121222122212212221111121112221112222112212212111111111", "positions_angstrom": [[0.731, 9.014, 13.33], [6.129, 9.658, 10.162], [0.537, 9.606, 11.844], [6.634, 8.382, 7.357], [6.084, 2.39, 12.808], [3.826, 2.789, 8.672], [7.044, 0.38, 10.7], [9.465, 2.589, 8.125], [0.504, 2.255, 7.661], [7.523, 6.866, 12.939], [0.323, 8.564, 10.536], [0.215, 10.23, 7.619], [6.327, 8.533, 11.3], [9.564, 5.928, 5.938], [4.437, 0.201, 12.707], [0.152, 10.073, 5.983], [0.298, 0.758, 11.883], [7.489, 3.9, 11.131], [8.408, 1.641, 5.688], [4.251, 2.934, 7.133], [5.741, 6.997, 7.359], [3.375, 1.873, 11.108], [5.97, 5.375, 7.28], [7.142, 5.053, 6.216], [6.134, 6.115, 10.912], [5.689, 0.572, 5.95], [8.088, 7.968, 6.814], [10.138, 7.206, 8.248], [0.167, 1.908, 10.768], [1.81, 5.344, 12.653], [6.292, 4.646, 10.31], [8.391, 1.663, 7.323], [3.624, 3.187, 10.2], [6.766, 9.087, 8.799], [2.854, 0.858, 5.996], [1.548, 0.157, 5.324], [4.211, 0.313, 5.28], [1.309, 1.222, 9.779], [10.089, 7.253, 9.903], [8.124, 3.663, 13.762], [2.491, 4.331, 10.313], [9.052, 9.547, 12.04], [0.441, 3.363, 11.448], [4.683, 4.481, 6.833], [7.267, 7.195, 11.424], [3.588, 0.268, 11.276], [10.101, 5.866, 14.075], [9.436, 2.193, 9.705], [3.076, 2.492, 6.071], [7.603, 2.94, 12.432], [0.367, 5.91, 10.46], [6.43, 4.784, 8.716], [8.526, 7.151, 10.378], [9.149, 4.119, 7.729], [1.122, 5.312, 14.161], [2.651, 0.53, 7.606], [4.582, 10.156, 10.12], [9.586, 7.378, 6.715], [9.504, 0.503, 5.29], [8.792, 3.213, 5.29], [6.974, 1.133, 5.1], [5.076, 1.257, 14.979], [6.045, 9.573, 6.444], [5.63, 0.977, 13.506], [5.433, 1.809, 6.987], [8.686, 4.574, 6.235], [8.57, 1.695, 12.188], [7.964, 0.188, 12.035], [1.224, 4.775, 11.214], [1.196, 0.878, 8.24], [6.975, 0.036, 13.385], [10.424, 8.464, 5.817], [6.798, 2.89, 16.929], [3.448, 5.72, 17.632], [9.569, 10.511, 16.672], [8.385, 6.596, 17.438], [10.157, 1.396, 20.879], [3.011, 3.94, 18.52], [4.921, 8.35, 18.917], [3.381, 2.993, 16.792], [4.992, 1.777, 16.93], [10.211, 3.977, 18.502], [1.468, 6.638, 17.282], [6.813, 9.286, 18.585], [6.657, 5.175, 22.268], [1.338, 5.211, 18.723], [4.908, 9.127, 22.632], [3.887, 0.348, 17.663], [4.908, 7.759, 21.162], [4.95, 7.089, 15.24], [3.152, 3.924, 20.682], [6.657, 6.642, 20.873], [10.16, 3.924, 20.685], [10.156, 5.173, 22.27], [3.155, 1.395, 20.876], [8.321, 1.354, 17.45], [4.904, 3.877, 22.632], [1.409, 9.123, 22.634], [8.399, 7.97, 19.064], [10.156, 6.643, 20.877], [6.896, 8.072, 17.013], [1.409, 3.876, 22.644], [1.406, 1.066, 22.694], [8.407, 1.07, 22.693], [1.268, 10.45, 18.306], [8.403, 6.321, 22.691], [6.664, 3.922, 20.684], [4.908, 1.068, 22.686], [1.928, 6.233, 15.222], [4.907, 2.509, 21.161], [6.664, 9.172, 20.678], [10.134, 9.363, 18.43], [1.406, 7.758, 21.159], [1.406, 6.32, 22.691], [8.407, 7.76, 21.16], [9.329, 4.372, 15.222], [8.446, 2.67, 19.051], [0.839, 3.8, 14.696], [8.487, 10.512, 18.968], [4.937, 2.961, 18.947], [10.157, 10.42, 22.265], [2.932, 9.399, 18.557], [1.37, 7.942, 19.012], [6.174, 5.713, 17.88], [3.158, 6.644, 20.877], [6.659, 10.423, 22.264], [10.159, 9.172, 20.678], [7.889, 5.66, 15.74], [6.773, 4.023, 18.607], [10.122, 7.824, 17.062], [1.406, 2.511, 21.168], [8.409, 2.513, 21.166], [3.156, 10.42, 22.263], [8.412, 3.878, 22.643], [10.213, 5.364, 16.911], [8.512, 5.157, 18.814], [3.156, 5.172, 22.268], [6.66, 1.394, 20.874], [6.523, 0.38, 17.389], [4.908, 6.32, 22.694], [8.41, 9.126, 22.635], [4.865, 7.096, 17.128], [3.156, 9.172, 20.677], [2.955, 8.202, 16.929], [1.368, 2.744, 18.952], [9.649, 2.86, 16.739], [2.322, 9.819, 11.505], [5.819, 5.154, 13.986], [3.166, 8.274, 13.798], [1.358, 1.373, 15.892], [8.909, 8.403, 14.506], [4.967, 3.865, 10.754]]}, "run_times": ["melt and quench of 2 cells with the learned potential PET-MAD, 64 runs (152 atoms): 1,861 to 4,522 s each on 4 vCPUs (AMD EPYC, Intel Xeon).", "r²SCAN relaxation, 128 runs (152 atoms): 225 to 1,373 s each on 16 vCPUs (AMD EPYC, Intel Xeon).", "HSE06 single point, 4 runs (152 atoms): 377 to 443 s each on 16 vCPUs (AMD EPYC)."]}